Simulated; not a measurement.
{"formula": "Ca5Pb9MnSi9O33", "space_group": "P-6", "property": "magnetic ground state among collinear orders", "method": {"name": "r²SCAN+U (U = 1.7 eV on Mn)", "program": "dft", "known_error": "On oxides and halides with a U in our tests, it told rightly whether a magnet has a net moment or is an antiferromagnet in 158 of 184, missed measured ordered moments by 0.3 μB on average, and gave an order to 10 of 11 that really have none. Its competing phases and elements may have used any of our builds. Put on one zero, their energies agreed within 0.13 meV per atom in nine of ten, but about one magnetic run in fifty ended in another state."}, "notes": ["The moments are spins alone, and a site's is that within a sphere whose radius is about 0.4 of its atom's shortest bond.", "The values with spin–orbit coupling rest on a further run, with no atom moved and the spins started along c. All the others leave it out.", "In our tests on oxides of divalent Mn or Ni, the gap in r²SCAN with a U was mostly too narrow, by up to 1.8 eV.", "With spin–orbit coupling a gap in r²SCAN+U is usually too narrow, so it needn't be nearer the real one than the gap without."], "caution": "Some of these results are doubtful; see the notes after them.", "structure": {"cell": {"a": 9.834, "c": 10.154}, "sites": [["Ca", "1a", 0, 0, 0], ["Ca", "2g", 0, 0, 0.3387], ["Ca", "2h", "1/3", "2/3", 0.3217], ["Pb", "3k", 0.4159, 0.07, 0.5], ["Pb", "6l", 0.3984, 0.3324, 0.1768], ["Mn", "1c", "1/3", "2/3", 0], ["Si", "3k", 0.0771, 0.7191, 0.5], ["Si", "6l", 0.0505, 0.3115, 0.1487], ["O", "3j", 0.2921, 0.0352, 0], ["O", "3k", 0.0092, 0.8361, 0.5], ["O", "3k", 0.1914, 0.4609, 0.5], ["O", "6l", 0.02, 0.5974, 0.3746], ["O", "6l", 0.0699, 0.87, 0.1687], ["O", "6l", 0.1805, 0.4932, 0.151], ["O", "6l", 0.3511, 0.0912, 0.2545]], "relaxed_in": "r²SCAN+U (U = 1.7 eV on Mn)", "starting_structure": "a calculated one from the Materials Project"}, "values": {"magnetic_order": "ferromagnetic", "kind_of_order_is_decided_in_this_method": false, "net_moment_μB_per_formula_unit": 5.0, "magnetisation_T": 0.069, "site_moments_μB": {"Mn": 4.32}, "with_spin_orbit": {"sizes_of_spin_moments_μB": {"Mn": 4.32}, "net_spin_moment_μB_per_formula_unit": 5.0}, "without_it_on_the_same_k_points": {"sizes_of_spin_moments_μB": {"Mn": 4.32}, "net_spin_moment_μB_per_formula_unit": 5.0}}, "ground_state": {"method": "r²SCAN+U", "program": "dft", "energy_above_hull_meV_per_atom": 0}, "notes_on_the_results": {"notes": ["The magnetic order is undecided, since the lowest states are too close to rank with confidence. One of them has opposed spins and no net moment, and the values are for another. The spins lie 9.8 Å or more apart and hardly couple, so they would be paramagnetic at all but the lowest temperatures.", "This is the lowest state found from four collinear starts. With the full k-points, and relaxed only where that promised a gain, the best other state, in which the share of Mn–Mn pairs that are opposed is none at 9.83 Å and all at 10.15 Å, lies within 0.1 meV per Mn of it.", "The ground state's band edges weren't searched for again with spin–orbit coupling, so its gap with that may be too wide."]}}